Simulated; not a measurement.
{"material": "amorphous SiO₂/largely crystalline HfO₂ with an oxide layer of 50% In and 50% U", "family": "dipole layers between amorphous silica and largely crystalline hafnia", "design": {"dopant": "U", "codopant": "In", "share": 50}, "added_cations_1e14_per_cm2": {"In": 3.63, "U": 3.63}, "method": "Learned potentials made this structure. NEP89 quenched the two films, and PET-MAD relaxed them, and then, with every mass set to 25 u, melted the middle of the stack at 5000 K, held it at 3200 K for 4.5 ps, cooled it to 1400 K in 9 ps and then to 100 K, and relaxed it. r²SCAN at 500 eV (PAW, Γ point, dipole correction) then relaxed it for up to 12 steps, towards 0.12 eV/Å. Atoms tagged 0 stayed where the potentials put them, and those tagged 2 moved as one body. The undoped stacks' and crystalline oxides' values were calculated beforehand in the DFT code, with the same PAW files. A threshold shift is the vacuum step of a blank, which is the same stack with a layer of HfO₂, less this stack's.", "check_against_measurements": "This method missed its check: for six elements, differences between mean shifts were 0.32 V off, where 0.25 was allowed and predicting no change gives 0.44. That supports a large change's direction, and not its size. The other quantities are unchecked. No measured shift was compared for In. No measured shift was compared for U.", "limits": "There is no silicon channel, gate metal or fixed charge, and the layer was put at the interface by hand. The potentials have no explicit long-range electrostatics. PET-MAD's energies favour large dipoles more than r²SCAN's do, so it probably exaggerates differences between layers. The slab's free faces can set its gap. The melt's height is fixed by an assumed volume for each oxide, which the added thickness mostly repeats.", "note": "This is one small glass. Its step scatters from glass to glass by 0.6 to 1.2 V, depending on the layer, so only the mean of many is a prediction. A state's shares are as the DFT code divides it among the atoms, and another division would give other shares.", "zero_of_the_shifts": "The blank only adds HfO₂ to HfO₂, which should shift nothing, yet its vacuum step lies 0.26 ± 0.05 V from that of the stack with no layer, for an unknown cause. So the zero of these shifts is unsure by about that much, and those from the blank were mostly more negative than the measured ones. This layer's mean shift is negative from the blank and positive from the stack with no layer, so the calculation doesn't show which way it moves a threshold.", "threshold_shift_of_all_cells_V": {"mean": -0.14, "standard_error": 0.062, "cells": 125, "mean_from_the_stack_with_no_layer": 0.115}, "r2SCAN": {"vacuum_step_hafnia_less_silica_eV": -1.874, "slab_gap_eV": 1.587, "highest_filled_state_shares": {"O": 0.93, "Si": 0.02, "Hf": 0.0, "U": 0.02, "In": 0.02}, "lowest_empty_state_shares": {"O": 0.14, "Si": 0.0, "Hf": 0.01, "U": 0.85, "In": 0.0}, "threshold_shift_V": 0.33, "largest_force_left_eV_per_angstrom": 1.007, "dopants": {"In": {"effective_coordination_number": 4.58, "oxygen_bond_angstrom": 2.119, "share_of_its_oxygens_on_Si": 0.39, "share_of_its_oxygens_on_Hf": 0.67}, "U": {"effective_coordination_number": 4.8, "oxygen_bond_angstrom": 2.045, "share_of_its_oxygens_on_Si": 0.4, "share_of_its_oxygens_on_Hf": 0.45}}, "Si_O_Si_bridges": 39, "oxygens_on_one_Si": 18, "O_O_bonds": 0}, "structure_from_the_learned_potentials": {"cell_angstrom": [10.5, 10.5, 30.0], "elements": "O Si Si Si O O O Si O O O O O O O Si O O Si Si O O Si O O Si O O Si O Si O Si O Si O O O Si O O O O O Si Si O O O Si O O O O Si O O Si O O O O O Si O Si O Si Si Si O O O O O Hf O Hf O O Hf Hf Hf Hf Hf O O O Hf O O O O Hf O Hf O O O O O O O O O O O O O Hf O Hf Hf O Hf Hf O O O O Hf Hf O O O Hf O O Hf O Hf Hf Hf O O O Hf O O O O Hf O O O O O O O O O O U O O O In In U O O O U O In O O In U O", "tags": "11101010011010101100010010001110100001111110111101101010100001010011101011112111111121212122222122121222122212212221111121112221112222112212212111111111111111111111111111", "positions_angstrom": [[8.355, 3.259, 20.926], [6.054, 8.719, 10.414], [3.168, 7.907, 10.995], [6.634, 8.382, 7.56], [0.384, 6.912, 17.277], [3.826, 2.789, 8.875], [9.832, 7.515, 10.993], [9.465, 2.589, 8.328], [0.504, 2.255, 7.864], [9.585, 4.17, 13.597], [1.848, 7.699, 10.04], [0.215, 10.23, 7.821], [4.588, 8.019, 10.164], [9.564, 5.928, 6.14], [5.801, 10.09, 11.219], [0.152, 10.073, 6.186], [2.983, 4.125, 10.828], [7.862, 4.5, 11.303], [8.408, 1.641, 5.891], [4.251, 2.934, 7.335], [5.741, 6.997, 7.562], [6.792, 5.628, 19.305], [5.97, 5.375, 7.483], [7.142, 5.053, 6.419], [5.47, 5.472, 11.502], [5.689, 0.572, 6.153], [8.088, 7.968, 7.017], [10.138, 7.206, 8.451], [10.473, 1.715, 10.88], [3.723, 4.39, 13.502], [6.398, 4.515, 10.578], [8.391, 1.663, 7.526], [4.001, 2.907, 10.463], [6.766, 9.087, 9.002], [2.854, 0.858, 6.199], [1.548, 0.157, 5.527], [4.211, 0.313, 5.483], [1.104, 0.87, 10.041], [0.382, 6.974, 9.879], [1.276, 5.26, 12.563], [3.646, 1.597, 11.394], [8.446, 6.444, 12.975], [5.588, 3.106, 10.726], [4.683, 4.481, 7.036], [9.229, 10.486, 13.275], [4.433, 5.706, 12.737], [4.953, 2.682, 21.009], [9.299, 2.21, 9.873], [3.076, 2.492, 6.274], [9.943, 5.554, 17.298], [3.314, 6.691, 12.051], [6.43, 4.784, 8.919], [0.702, 5.372, 10.037], [9.149, 4.119, 7.931], [8.222, 4.829, 12.916], [2.651, 0.53, 7.809], [3.211, 2.826, 19.058], [9.586, 7.378, 6.917], [9.504, 0.503, 5.492], [8.792, 3.213, 5.492], [6.974, 1.133, 5.302], [2.918, 3.624, 15.971], [6.045, 9.573, 6.647], [10.294, 9.797, 19.927], [5.433, 1.809, 7.19], [8.686, 4.574, 6.437], [8.134, 0.897, 14.009], [8.525, 7.694, 11.952], [1.425, 4.46, 11.166], [1.196, 0.878, 8.443], [0.014, 10.152, 14.213], [10.424, 8.464, 6.02], [8.018, 7.871, 20.944], [6.13, 8.417, 18.727], [10.316, 8.279, 19.374], [8.848, 1.386, 17.783], [10.154, 1.313, 22.882], [1.589, 1.529, 19.106], [2.223, 6.241, 15.139], [4.558, 8.742, 16.375], [4.98, 6.664, 19.246], [1.286, 6.732, 19.371], [5.064, 1.56, 19.071], [3.151, 9.844, 17.304], [6.654, 5.092, 24.271], [1.413, 2.662, 20.959], [4.905, 9.044, 24.636], [4.801, 8.019, 20.927], [4.906, 7.676, 23.165], [6.982, 0.709, 18.599], [3.15, 3.841, 22.685], [6.654, 6.56, 22.876], [10.157, 3.841, 22.688], [10.154, 5.09, 24.274], [3.152, 1.312, 22.88], [1.144, 0.851, 15.285], [4.901, 3.795, 24.636], [1.407, 9.04, 24.637], [8.628, 9.067, 12.787], [10.153, 6.56, 22.881], [5.245, 6.106, 17.292], [1.406, 3.794, 24.648], [1.403, 0.983, 24.698], [8.404, 0.987, 24.696], [2.846, 8.304, 18.737], [8.4, 6.238, 24.695], [6.661, 3.839, 22.688], [4.905, 0.985, 24.69], [10.474, 0.064, 18.426], [4.904, 2.426, 23.164], [6.661, 9.089, 22.682], [10.246, 3.841, 20.486], [1.403, 7.675, 23.162], [1.403, 6.237, 24.695], [8.405, 7.677, 23.163], [3.119, 4.197, 20.548], [9.845, 0.802, 12.003], [1.535, 9.4, 16.212], [8.406, 5.818, 16.935], [10.16, 5.246, 18.926], [10.154, 10.337, 24.268], [3.076, 9.214, 20.606], [1.734, 7.788, 21.04], [1.201, 10.398, 20.545], [3.156, 6.561, 22.88], [6.656, 10.341, 24.267], [10.156, 9.09, 22.681], [8.394, 9.828, 16.9], [6.481, 4.082, 20.612], [6.104, 3.269, 18.784], [1.403, 2.428, 23.172], [8.406, 2.43, 23.169], [3.153, 10.337, 24.267], [8.409, 3.795, 24.646], [5.067, 9.495, 13.824], [4.828, 5.293, 20.84], [3.153, 5.09, 24.272], [6.658, 1.312, 22.877], [7.13, 7.734, 11.124], [4.906, 6.237, 24.698], [8.407, 9.044, 24.638], [6.802, 4.682, 17.39], [3.153, 9.089, 22.68], [3.092, 5.757, 19.097], [4.798, 0.76, 17.122], [3.003, 9.306, 11.801], [5.46, 1.815, 13.894], [0.708, 3.039, 11.388], [5.43, 0.098, 20.569], [1.12, 2.722, 14.252], [9.947, 1.545, 16.126], [3.321, 0.252, 19.236], [4.365, 0.163, 12.654], [2.069, 1.172, 17.158], [5.178, 6.514, 13.913], [0.14, 4.491, 16.315], [10.187, 8.833, 17.017], [8.486, 2.759, 14.8], [6.927, 9.343, 20.472], [3.067, 0.973, 14.42], [10.23, 2.488, 18.961], [5.583, 3.849, 16.03], [1.36, 4.61, 14.518], [1.302, 5.194, 20.776], [6.342, 9.705, 17.009], [7.138, 4.129, 13.884], [8.878, 10.356, 20.459], [4.236, 6.824, 15.626], [4.296, 2.726, 15.054], [7.982, 2.996, 16.903]]}, "structure_after_r2SCAN": {"cell_angstrom": [10.5, 10.5, 30.0], "elements": "O Si Si Si O O O Si O O O O O O O Si O O Si Si O O Si O O Si O O Si O Si O Si O Si O O O Si O O O O O Si Si O O O Si O O O O Si O O Si O O O O O Si O Si O Si Si Si O O O O O Hf O Hf O O Hf Hf Hf Hf Hf O O O Hf O O O O Hf O Hf O O O O O O O O O O O O O Hf O Hf Hf O Hf Hf O O O O Hf Hf O O O Hf O O Hf O Hf Hf Hf O O O Hf O O O O Hf O O O O O O O O O O U O O O In In U O O O U O In O O In U O", "tags": "11101010011010101100010010001110100001111110111101101010100001010011101011112111111121212122222122121222122212212221111121112221112222112212212111111111111111111111111111", "positions_angstrom": [[8.1, 3.776, 20.587], [6.021, 8.774, 10.397], [3.16, 8.088, 10.996], [6.634, 8.382, 7.56], [-0.02, 7.488, 16.939], [3.826, 2.789, 8.875], [9.817, 7.545, 10.929], [9.465, 2.589, 8.328], [0.504, 2.255, 7.864], [9.544, 4.294, 13.492], [1.797, 8.002, 10.078], [0.215, 10.23, 7.821], [4.532, 8.165, 10.104], [9.564, 5.928, 6.14], [5.832, 10.112, 11.289], [0.152, 10.073, 6.186], [3.07, 4.183, 10.822], [7.854, 4.681, 11.294], [8.408, 1.641, 5.891], [4.251, 2.934, 7.335], [5.741, 6.997, 7.562], [6.568, 6.126, 18.917], [5.97, 5.375, 7.483], [7.142, 5.053, 6.419], [5.429, 5.55, 11.442], [5.689, 0.572, 6.153], [8.088, 7.968, 7.017], [10.138, 7.206, 8.451], [10.537, 1.798, 10.874], [3.614, 4.639, 13.456], [6.39, 4.584, 10.568], [8.391, 1.663, 7.526], [4.041, 2.927, 10.454], [6.766, 9.087, 9.002], [2.854, 0.858, 6.199], [1.548, 0.157, 5.527], [4.211, 0.313, 5.483], [1.102, 0.868, 10.05], [0.438, 7.101, 9.841], [1.21, 5.408, 12.412], [3.64, 1.63, 11.361], [8.516, 6.681, 12.972], [5.622, 3.15, 10.748], [4.683, 4.481, 7.036], [8.972, 10.686, 13.124], [4.392, 5.867, 12.646], [4.672, 3.248, 20.659], [9.298, 2.168, 9.886], [3.076, 2.492, 6.274], [9.621, 6.089, 17.01], [3.242, 6.759, 11.906], [6.43, 4.784, 8.919], [0.908, 5.531, 9.897], [9.149, 4.119, 7.931], [8.214, 5.077, 12.876], [2.651, 0.53, 7.809], [2.937, 3.362, 18.686], [9.586, 7.378, 6.917], [9.504, 0.503, 5.492], [8.792, 3.213, 5.492], [6.974, 1.133, 5.302], [2.664, 4.289, 15.912], [6.045, 9.573, 6.647], [10.091, 10.296, 19.493], [5.433, 1.809, 7.19], [8.686, 4.574, 6.437], [7.807, 1.18, 13.591], [8.488, 7.819, 11.81], [1.514, 4.574, 11.044], [1.196, 0.878, 8.443], [-0.571, 10.187, 14.386], [10.424, 8.464, 6.02], [7.674, 8.54, 20.522], [5.858, 8.966, 18.349], [10.025, 8.74, 19.201], [8.559, 1.721, 17.647], [9.891, 1.95, 22.513], [1.321, 2.078, 18.698], [1.916, 6.707, 14.826], [4.21, 9.068, 16.146], [4.753, 7.176, 18.875], [1.017, 7.325, 19.055], [4.72, 2.092, 18.814], [2.881, 10.313, 16.938], [6.391, 5.729, 23.902], [1.172, 3.241, 20.575], [4.642, 9.681, 24.266], [4.567, 8.563, 20.555], [4.642, 8.313, 22.796], [6.583, 1.157, 18.466], [2.886, 4.478, 22.316], [6.39, 7.196, 22.507], [9.894, 4.478, 22.319], [9.89, 5.727, 23.904], [2.888, 1.949, 22.51], [0.871, 1.166, 14.954], [4.638, 4.431, 24.266], [1.143, 9.677, 24.268], [8.521, 9.337, 12.38], [9.89, 7.197, 22.511], [4.98, 6.471, 16.946], [1.142, 4.43, 24.278], [1.14, 1.62, 24.328], [8.14, 1.624, 24.327], [2.548, 8.851, 18.413], [8.137, 6.875, 24.325], [6.398, 4.476, 22.318], [4.642, 1.622, 24.32], [10.338, 0.458, 17.953], [4.641, 3.062, 22.795], [6.398, 9.726, 22.312], [9.987, 4.38, 20.128], [1.14, 8.312, 22.793], [1.139, 6.874, 24.325], [8.141, 8.314, 22.794], [2.848, 4.776, 20.17], [10.096, 1.037, 12.225], [1.327, 9.822, 15.882], [8.104, 6.213, 16.542], [9.842, 5.789, 18.618], [9.89, 10.974, 23.899], [2.862, 9.804, 20.238], [1.533, 8.364, 20.706], [0.935, 10.98, 20.157], [2.892, 7.198, 22.511], [6.393, 10.977, 23.898], [9.893, 9.726, 22.312], [8.021, 10.33, 16.682], [6.238, 4.633, 20.238], [5.829, 3.754, 18.47], [1.14, 3.065, 22.802], [8.142, 3.066, 22.8], [2.89, 10.974, 23.897], [8.146, 4.432, 24.277], [5.518, 10.02, 14.083], [4.587, 5.842, 20.469], [2.889, 5.726, 23.902], [6.394, 1.948, 22.508], [7.052, 7.696, 11.07], [4.642, 6.874, 24.328], [8.144, 9.68, 24.269], [6.516, 5.063, 17.015], [2.89, 9.726, 22.311], [2.842, 6.316, 18.749], [4.556, 1.233, 16.777], [3.194, 9.369, 12.028], [5.128, 2.232, 13.856], [0.742, 3.184, 11.218], [4.928, 0.607, 20.314], [1.349, 2.996, 14.095], [9.7, 1.914, 15.848], [3.006, 0.806, 18.811], [4.507, 0.37, 12.749], [1.846, 1.728, 16.675], [5.093, 6.785, 13.775], [-0.1, 4.991, 16.115], [9.831, 9.345, 16.336], [8.193, 2.936, 14.656], [6.59, 9.994, 20.048], [2.925, 0.968, 14.295], [9.966, 2.961, 18.633], [5.275, 4.036, 15.803], [1.114, 4.973, 14.389], [1.036, 5.761, 20.416], [5.994, 10.136, 16.471], [7.081, 4.518, 13.874], [8.648, 11.008, 19.775], [3.897, 7.194, 15.329], [3.812, 3.014, 15.02], [7.699, 3.287, 16.726]]}, "run_times": ["melt and quench of 2 cells with the learned potential PET-MAD, 64 runs (170 atoms): 2,720 to 5,560 s each on 4 vCPUs (AMD EPYC, Intel Xeon).", "r²SCAN relaxation, 128 runs (170 atoms): 458 to 3,159 s each on 16 vCPUs (AMD EPYC, Intel Xeon).", "HSE06 single point, 4 runs (170 atoms): 828 to 1,350 s each on 16 vCPUs (AMD EPYC, Intel Xeon)."]}